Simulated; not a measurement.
{"formula": "RbDyZnTe3", "space_group": "Cmcm", "property": "infrared spectrum", "method": {"name": "r²SCAN+rVV10, from the harmonic vibrations at Γ and the Born charges, with the response to a field in r²SCAN", "program": "our DFT code", "known_error": "In our tests of r²SCAN on 200 measured infrared and Raman lines of 41 crystals, half of the frequencies were within 1.6% and nine in ten within 7%, soft ones worst, but no intensity was compared with a measurement; none of those tests used our PAW files with 4f in the core."}, "notes": ["By symmetry, the optical modes are 5Ag + 4B1g + B2g + 5B3g, seen in Raman spectra alone; 6B1u + 6B2u + 4B3u, seen in infrared spectra alone; and 2Au, seen in neither.", "Only a few kinds of bond are examined in naming a mode's motion, so it may also stretch others.", "The lines are at their harmonic, transverse frequencies. Stability away from Γ wasn't calculated. Intensities are areas, averaged over directions and for a mole of the formula as it's written. A relative one has the largest as 100, and is null where symmetry forbids the line. Brackets give the direction of the field that is absorbed. Only the main shares of the kinetic energy are given.", "The values leave out spin–orbit coupling.", "The remaining notes are on the crystal's structure and ground state.", "Dy is calculated as trivalent, with its 4f electrons held in the core, so their moment and levels are left out. Its PAW file is pslibrary's, regenerated with an added f projector that was set by agreement with VASP.", "The gap in r²SCAN+rVV10 is typically 20 to 30% too narrow, by our tests.", "With spin–orbit coupling a gap in r²SCAN+rVV10 is usually too narrow, so it needn't be nearer the real one than the gap without.", "The ground state's values with spin–orbit coupling are our DFT code's without it, plus the changes that VASP finds in r²SCAN, since our DFT code can't add it with our PAW files that hold 4f electrons in the core."], "caution": "Some of these results are doubtful; see the notes after them.", "structure": {"cell": {"a": 4.369, "b": 15.958, "c": 11.58}, "sites": [["Rb", "4c", 0, 0.2525, 0.25], ["Dy", "4a", 0, 0, 0], ["Zn", "4c", 0, 0.5389, 0.25], ["Te", "4c", 0, 0.9357, 0.25], ["Te", "8f", 0, 0.3716, 0.5591]], "relaxed_in": "r²SCAN+rVV10", "starting_structure": "a calculated one from the Open Quantum Materials Database"}, "values": {"infrared_active_lines": 16, "strongest_line_cm-1": 106, "its_intensity_km_per_mol": 241, "total_intensity_km_per_mol": 801, "highest_polar_longitudinal_frequency_cm-1": 196, "lines": [{"frequency_cm-1": 27, "symmetry": "B1u (∥ c)", "relative_intensity": 0, "raman_active": false, "kinetic_energy": "Te 44%, Dy 32%, Rb 24%"}, {"frequency_cm-1": 40, "symmetry": "Au", "relative_intensity": null, "raman_active": false, "kinetic_energy": "Te 52%, Dy 48%"}, {"frequency_cm-1": 47, "symmetry": "Ag", "relative_intensity": null, "raman_active": true, "kinetic_energy": "Te 57%, Zn 25%, Rb 17%"}, {"frequency_cm-1": 48, "symmetry": "B1g", "relative_intensity": null, "raman_active": true, "kinetic_energy": "Te 46%, Rb 30%, Zn 24%"}, {"frequency_cm-1": 54, "symmetry": "B3g", "relative_intensity": null, "raman_active": true, "kinetic_energy": "Rb 83%, Te 17%"}, {"frequency_cm-1": 58, "symmetry": "B3u (∥ a)", "relative_intensity": 0, "raman_active": false, "kinetic_energy": "Te 44%, Dy 27%, Zn 22%"}, {"frequency_cm-1": 63, "symmetry": "B2u (∥ b)", "relative_intensity": 0, "raman_active": false, "kinetic_energy": "Te 61%, Dy 21%, Zn 18%"}, {"frequency_cm-1": 64, "symmetry": "B1u (∥ c)", "relative_intensity": 0, "raman_active": false, "kinetic_energy": "Rb 34%, Dy 33%, Te 32%"}, {"frequency_cm-1": 64, "symmetry": "B3g", "relative_intensity": null, "raman_active": true, "kinetic_energy": "Te 63%, Zn 26%"}, {"frequency_cm-1": 68, "symmetry": "B1u (∥ c)", "relative_intensity": 21, "raman_active": false, "kinetic_energy": "Te 36%, Rb 30%, Dy 21%"}, {"frequency_cm-1": 71, "symmetry": "B1g", "relative_intensity": null, "raman_active": true, "kinetic_energy": "Rb 61%, Te 21%, Zn 18%"}, {"frequency_cm-1": 72, "symmetry": "B3u (∥ a)", "relative_intensity": 0, "raman_active": false, "kinetic_energy": "Rb 78%"}, {"frequency_cm-1": 76, "symmetry": "Ag", "relative_intensity": null, "raman_active": true, "kinetic_energy": "Rb 74%, Te 21%"}, {"frequency_cm-1": 81, "symmetry": "B2u (∥ b)", "relative_intensity": 18, "raman_active": false, "kinetic_energy": "Rb 84%"}, {"frequency_cm-1": 94, "symmetry": "B2g", "relative_intensity": null, "raman_active": true, "kinetic_energy": "Te 100%"}, {"frequency_cm-1": 98, "symmetry": "B1g", "relative_intensity": null, "raman_active": true, "kinetic_energy": "Te 91%"}, {"frequency_cm-1": 98, "symmetry": "B2u (∥ b)", "relative_intensity": 0, "raman_active": false, "kinetic_energy": "Dy 73%"}, {"frequency_cm-1": 105, "symmetry": "Au", "relative_intensity": null, "raman_active": false, "kinetic_energy": "Dy 52%, Te 48%"}, {"frequency_cm-1": 106, "symmetry": "B3u (∥ a)", "relative_intensity": 100, "raman_active": false, "kinetic_energy": "Te 51%, Dy 46%"}, {"frequency_cm-1": 110, "symmetry": "B3g", "relative_intensity": null, "raman_active": true, "kinetic_energy": "Te 93%"}, {"frequency_cm-1": 118, "symmetry": "Ag", "relative_intensity": null, "raman_active": true, "kinetic_energy": "Te 93%"}, {"frequency_cm-1": 123, "symmetry": "B2u (∥ b)", "relative_intensity": 2, "raman_active": false, "kinetic_energy": "Te 89%"}, {"frequency_cm-1": 125, "symmetry": "B1u (∥ c)", "relative_intensity": 88, "raman_active": false, "kinetic_energy": "Te 44%, Dy 43%"}, {"frequency_cm-1": 125, "symmetry": "B1g", "relative_intensity": null, "raman_active": true, "kinetic_energy": "Zn 58%, Te 42%", "motion": "stretches Zn–Te"}, {"frequency_cm-1": 127, "symmetry": "Ag", "relative_intensity": null, "raman_active": true, "kinetic_energy": "Te 96%"}, {"frequency_cm-1": 127, "symmetry": "B3u (∥ a)", "relative_intensity": 41, "raman_active": false, "kinetic_energy": "Zn 58%, Te 41%", "motion": "stretches Zn–Te"}, {"frequency_cm-1": 135, "symmetry": "B3g", "relative_intensity": null, "raman_active": true, "kinetic_energy": "Te 99%"}, {"frequency_cm-1": 135, "symmetry": "B1u (∥ c)", "relative_intensity": 17, "raman_active": false, "kinetic_energy": "Te 61%, Dy 39%"}, {"frequency_cm-1": 144, "symmetry": "B2u (∥ b)", "relative_intensity": 10, "raman_active": false, "kinetic_energy": "Dy 58%, Te 40%"}, {"frequency_cm-1": 165, "symmetry": "Ag", "relative_intensity": null, "raman_active": true, "kinetic_energy": "Zn 67%, Te 32%", "motion": "stretches Zn–Te"}, {"frequency_cm-1": 185, "symmetry": "B2u (∥ b)", "relative_intensity": 14, "raman_active": false, "kinetic_energy": "Zn 55%, Te 31%", "motion": "stretches Zn–Te"}, {"frequency_cm-1": 188, "symmetry": "B1u (∥ c)", "relative_intensity": 19, "raman_active": false, "kinetic_energy": "Zn 63%, Te 28%", "motion": "stretches Zn–Te"}, {"frequency_cm-1": 189, "symmetry": "B3g", "relative_intensity": null, "raman_active": true, "kinetic_energy": "Zn 71%, Te 28%", "motion": "stretches Zn–Te"}]}, "ground_state": {"method": "r²SCAN+rVV10", "program": "our DFT code", "energy_above_hull_meV_per_atom": 0, "magnetic_order_without_4f_moments": "none"}, "notes_on_the_results": {"notes": ["The second strongest line, at 125 cm⁻¹, is 88% as strong as the strongest, so a small error could make them change places.", "The Born charges, as means over directions and each element's atoms, are 1.37 for Rb, 3.59 for Dy, 1.52 for Zn and −2.16 for Te. A line's dipole needn't follow from the mean Born charges, since their principal values run from 1.08 to 1.78 for Rb, from 1.58 to 4.63 for Dy, from 0.71 to 1.95 for Zn and from −3.22 to −1.13 for Te.", "The remaining notes are on the crystal's structure and ground state.", "The ground state's band edges weren't searched for again with spin–orbit coupling, so its gap with that may be too wide."]}, "run_times": {"this_property": ["Our DFT code, r²SCAN+rVV10 finite-difference Γ-point phonons with their ground state (12 atoms, 48 k-points): 6.9 min on 16 vCPUs (AMD EPYC).", "Our DFT code, r²SCAN DFPT permittivity and Born charges with their ground state (12 atoms, 48 k-points, 768-point k-mesh for the field's response in a reduced basis): 7.0 min on 16 vCPUs (AMD EPYC).", "Together these used 3.7 vCPU-hours."]}}